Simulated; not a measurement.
{"property": "hyperfine couplings of a paramagnetic defect, as ESR and ENDOR would see them", "host": "wurtzite GaN", "formula": "GaN", "defect": "Si on a site of Ga next to a vacancy of Ga", "symbol": "Si_Ga–v_Ga", "charge": 0, "spin_S": "1", "method": "Every coupling is calculated by DFT, and not measured, in the plane-wave PAW program VASP 6.6.1 (a patched build), with the tensors as in Szász, Hornos, Marsman and Gali (Phys. Rev. B 88, 075202). Each is under its method's name: the screened hybrid HSE06; DD-PBE0, an unscreened hybrid with a share of 1/ε∞ = 0.184 of exact exchange (with ε∞ from r²SCAN in our DFT code); the meta-GGA r²SCAN; or the GGA PBEsol. With less exact exchange a trapped carrier tends to spread further. The cell has 156 sites, on r²SCAN's lattice from our DFT code, with the Γ point alone, a cutoff of 405 eV and the PAW files Ga_d_GW, N and Si_GW. The starting structure and the spin came from an earlier search over sites, shapes and spins, in r²SCAN and HSE06 in our DFT code. HSE06 relaxed it at that spin, aiming at forces under 0.05 eV/Å. Each method was then made self-consistent at that one structure and spin, from HSE06's orbitals. To show the one k-point's error, which is probably smaller in the hybrids, PBEsol was also run on a 2×2×2 Monkhorst–Pack mesh. The contact term includes VASP's perturbative term for the core's polarisation at N, which VASP finds with a GGA's potential in every method. It leaves out the frozen core's polarisation at Ga and Si. No zero-field splitting is given, since this method can't give one for spins on heavier atoms or on separate anions. The calculation is scalar-relativistic, with no spin–orbit coupling, and so has no g shift and no orbital term. It has no vibrations either. Nuclear spins, moments and abundances are from EasySpin's table, after Stone (IAEA INDC(NDS)-0658 and 0650).", "lab_check": "For nuclei other than transition-metal guests' own, the method passed its check against 73 measured couplings of 45 centres: HSE06's median error in a coupling's size was 7%, with 65 within 30%. DD-PBE0's was 7%, r²SCAN's 10% and PBEsol's 19%. HSE06's median error in 16 measured quadrupole couplings' sizes was 8%, and 58 of 71 centres had the point group of their source's model. Signs weren't checked, and many of the measured values were read from abstracts or from others' tables. Another 8 measured centres have no finished calculation.", "known_error": "In tests in HSE06 on a few centres, the largest coupling of the atom with the most spin changed by up to 7% in a cell twice as large (5 centres, in SiC, AlN, Si₃N₄ and HfO₂), by up to 3% with a higher cutoff and finer grids (9 centres), and by under 1% when relaxed further (10). In the first two of those tests, weaker couplings changed by up to 11% and 6%. All of those were at the Γ point. For five more centres in smaller cells of InGaZnO₄, In₂O₃ and ZnO, three of them at a mean-value point, the higher cutoff and finer grids changed none by over 4%. In narrower gaps the spin reaches further, and the errors are larger: for Se⁺ in Si, in PBEsol, 512 sites on a mesh changed the nearest Si's coupling by about 20%, and a weaker one by over a factor of two. Each PAW file was tested on a few small radicals or free ions, against all-electron X2C in PySCF in the same functional, with the coupling's operator by our own code. Each isotope below has VASP's error in a for the worst test with s-like spin, and for the worst with pure p or d spin, whose a comes from polarisation alone, where there was such a test. Those errors are percentages of the all-electron HSE06 value, and a positive one lies on the side away from zero. With p or d spin, much of r²SCAN's and PBEsol's difference from HSE06 in a is this error in the core's treatment, so b and the atoms' spins compare the functionals more fairly. The field gradients weren't tested in that way. Quadrupole couplings of B, Zn, Ga, Ge and In may be somewhat off. Searching 61 defects again, with three times the random moves, found a lower state at 7 of their 183 stable charges (4%).", "definitions": "Couplings are for H = S·A·I, with the state's whole spin S, and include the sign of the isotope's magnetic moment. The isotropic part a is the contact term. The axial part b is half of the dipolar principal value of largest size, so an axial tensor has a + 2b along its axis and a − b across it. At g = 2, 28.0 MHz splits a line by 1 mT. Vzz is the electric field gradient's principal value of largest size, and η is |Vxx − Vyy|/|Vzz|. In the methods other than HSE06, b and Vzz are from the principal values whose axes lie nearest to HSE06's. An atom's spin is the net spin, in electrons, of all the space that is nearer to it than to any other atom, so a vacancy's is shared among its neighbours. The parts by angular momentum are those within its PAW sphere, which misses much of a diffuse orbital and can take in some of a neighbour's. Places are in Å from the defect's middle. They and the axes are in the Cartesian frame of the primitive cell below. A small v is a vacancy.", "notes": ["Another state, with Sz = 0, was relaxed too, and in HSE06 lies 0.01 eV above this one, which is too close to tell which is the ground state. That one has opposed spins, and so is a mixture of spin states, whose own energies usually lie further apart."], "structure_in_HSE06": {"in_words": "One Si lies on a 4-fold site of Ga, with 4 N at 1.70 to 1.80 Å. A 4-fold site of Ga is empty, 3.19 Å from the Si.", "atoms_as_element_x_y_z_spin": ["Si 0.78 1.39 -0.01 0.00", "N -0.64 0.71 -0.64 0.01", "N 0.82 1.38 1.79 0.00", "N 2.27 0.55 -0.58 0.00", "N 0.85 3.10 -0.57 0.00", "N -0.78 -1.42 2.05 0.10", "N 1.01 -2.44 -0.71 0.85", "N -2.59 -2.44 -0.71 0.85"]}, "spin_on_all_atoms_by_element": {"HSE06": {"Ga": -0.03, "N": 2.02, "Si": 0.0}, "DD-PBE0": {"Ga": -0.02, "N": 2.02, "Si": 0.0}, "r²SCAN": {"Ga": -0.04, "N": 2.03, "Si": 0.0}, "PBEsol": {"Ga": 0.01, "N": 1.99, "Si": 0.0}, "PBEsol on the mesh": {"Ga": 0.01, "N": 1.99, "Si": 0.0}}, "isotopes": {"²⁹Si": {"I": "1/2", "γ/2π_MHz/T": -8.465, "natural_abundance_percent": 4.6832, "tests_on_radicals": {"with s-like spin": {"all_electron_a_in_HSE06_MHz": -416, "VASP's_error_percent": {"HSE06": 1, "r²SCAN": -5, "PBEsol": 2}}, "with pure p spin": {"all_electron_a_in_HSE06_MHz": -145, "VASP's_error_percent": {"HSE06": 3, "r²SCAN": -15, "PBEsol": 8}}, "VASP's_error_in_b_in_HSE06_percent": -1}}, "¹⁴N": {"I": "1", "γ/2π_MHz/T": 3.078, "Q_barn": 0.02044, "natural_abundance_percent": 99.632, "tests_on_radicals": {"with s-like spin": {"all_electron_a_in_HSE06_MHz": 127, "VASP's_error_percent": {"HSE06": 2, "r²SCAN": 13, "PBEsol": 5}}, "with pure p spin": {"all_electron_a_in_HSE06_MHz": 26.2, "VASP's_error_percent": {"HSE06": 6, "r²SCAN": 67, "PBEsol": 22}}, "VASP's_error_in_b_in_HSE06_percent": 3}}, "⁶⁹Ga": {"I": "3/2", "γ/2π_MHz/T": 10.248, "Q_barn": 0.171, "natural_abundance_percent": 60.108, "tests_on_radicals": {"with s-like spin": {"all_electron_a_in_HSE06_MHz": 1783, "VASP's_error_percent": {"HSE06": -1, "r²SCAN": -3, "PBEsol": 0}}, "with pure p spin": {"all_electron_a_in_HSE06_MHz": -310, "VASP's_error_percent": {"HSE06": 22, "r²SCAN": 31, "PBEsol": 5}}, "VASP's_error_in_b_in_HSE06_percent": -2}}}, "about_the_shells": "No symmetry was imposed on the runs. The approximate point group has those of the crystal's operations that keep the nearby atoms within 0.07 Å (0.2 Å in a flexible network, if its bonds match), and the main spins and their couplings within 15%, in HSE06 or on a mesh if one was run. Spins and tensors are averaged over it, since the supercell and its k-point often have less symmetry than the defect. Where they split like nuclei by more than that, the group found is too low. A shell is the nuclei of one element that lie about as far from the defect's middle and whose principal values match within about 5% of the largest, by symmetry or by chance. Its values are their mean, and its place, neighbours and axis are those of one of them. Only the defect's own atoms, those with the most spin and the most strongly coupled are given, and none that lies nearly as close to the defect's image in the next cell. The values are for one frozen structure, whose spin can be gathered on fewer atoms than ESR finds. A real centre that hops or tunnels between like distortions shows their average, and one on another of the host's sites may differ.", "approximate_point_group": "C1", "shells": [{"nucleus": "²⁹Si", "count": 1, "role": "the defect's own", "place_Å": "0.78 1.39 -0.01", "from_the_nearest_atom_with_the_most_spin_Å": 5.15, "neighbours": "4 N at 1.70 to 1.80 Å", "spin_on_each_atom": {"HSE06": 0.0, "DD-PBE0": 0.0, "r²SCAN": 0.0, "PBEsol": 0.001, "PBEsol on the mesh": 0.001}, "isotropic_a_MHz": {"HSE06": 0.3, "DD-PBE0": 0.28, "r²SCAN": 0.34, "PBEsol": 0.26, "PBEsol on the mesh": 0.24}, "axial_b_MHz": {"HSE06": -0.14, "DD-PBE0": -0.13, "r²SCAN": -0.13, "PBEsol": -0.12, "PBEsol on the mesh": -0.13}, "principal_values_in_HSE06_MHz": [0.49, 0.38, 0.03], "axis_of_b_in_HSE06": "0.26 0.95 0.18"}, {"nucleus": "¹⁴N", "count": 1, "place_Å": "1.01 -2.44 -0.71", "from_the_nearest_atom_with_the_most_spin_Å": 3.6, "neighbours": "3 Ga at 1.91 to 1.93 Å", "spin_on_each_atom": {"HSE06": 0.848, "DD-PBE0": 0.814, "r²SCAN": 0.789, "PBEsol": 0.659, "PBEsol on the mesh": 0.664}, "spin_in_its_sphere_in_HSE06": {"s": 0.024, "p": 0.539}, "isotropic_a_MHz": {"HSE06": 18.5, "DD-PBE0": 16.9, "r²SCAN": 29.8, "PBEsol": 12.2, "PBEsol on the mesh": 12.3}, "core's_part_of_a_in_HSE06_MHz": -19.6, "axial_b_MHz": {"HSE06": 19.2, "DD-PBE0": 18.6, "r²SCAN": 18.3, "PBEsol": 14.9, "PBEsol on the mesh": 15.0}, "principal_values_in_HSE06_MHz": [57.0, -0.79, -0.65], "axis_of_b_in_HSE06": "0.82 -0.46 -0.33", "quadrupole_coupling_eQVzz/h_MHz": {"HSE06": 4.15, "DD-PBE0": 3.9, "r²SCAN": 3.64, "PBEsol": 2.51, "PBEsol on the mesh": 2.56}, "η_in_HSE06": 0.01}, {"nucleus": "¹⁴N", "count": 1, "role": "the one with the most spin in HSE06", "place_Å": "-2.59 -2.44 -0.71", "neighbours": "3 Ga at 1.92 to 1.93 Å", "spin_on_each_atom": {"HSE06": 0.85, "DD-PBE0": 0.817, "r²SCAN": 0.792, "PBEsol": 0.658, "PBEsol on the mesh": 0.664}, "spin_in_its_sphere_in_HSE06": {"s": 0.024, "p": 0.539}, "isotropic_a_MHz": {"HSE06": 18.2, "DD-PBE0": 16.6, "r²SCAN": 29.6, "PBEsol": 11.9, "PBEsol on the mesh": 12.0}, "core's_part_of_a_in_HSE06_MHz": -19.6, "axial_b_MHz": {"HSE06": 19.2, "DD-PBE0": 18.6, "r²SCAN": 18.2, "PBEsol": 14.8, "PBEsol on the mesh": 14.9}, "principal_values_in_HSE06_MHz": [56.7, -1.06, -0.91], "axis_of_b_in_HSE06": "0.82 0.47 0.34", "quadrupole_coupling_eQVzz/h_MHz": {"HSE06": 4.22, "DD-PBE0": 3.98, "r²SCAN": 3.72, "PBEsol": 2.55, "PBEsol on the mesh": 2.6}, "η_in_HSE06": 0.04}, {"nucleus": "⁶⁹Ga", "count": 1, "place_Å": "2.38 -1.34 0.05", "from_the_nearest_atom_with_the_most_spin_Å": 5.15, "neighbours": "4 N at 1.91 to 1.99 Å", "spin_on_each_atom": {"HSE06": -0.006, "DD-PBE0": -0.005, "r²SCAN": -0.007, "PBEsol": -0.002, "PBEsol on the mesh": -0.002}, "spin_in_its_sphere_in_HSE06": {"s": -0.006, "p": -0.011, "d": 0.009}, "isotropic_a_MHz": {"HSE06": -55.0, "DD-PBE0": -52.1, "r²SCAN": -54.8, "PBEsol": -43.9, "PBEsol on the mesh": -43.8}, "axial_b_MHz": {"HSE06": 0.55, "DD-PBE0": 0.49, "r²SCAN": 0.52, "PBEsol": 0.56, "PBEsol on the mesh": 0.52}, "principal_values_in_HSE06_MHz": [-55.8, -55.3, -53.9], "axis_of_b_in_HSE06": "-0.22 0.87 0.44", "quadrupole_coupling_eQVzz/h_MHz": {"HSE06": -14.7, "DD-PBE0": -14.9, "r²SCAN": -14.8, "PBEsol": -15.7, "PBEsol on the mesh": -15.5}, "η_in_HSE06": 0.13}, {"nucleus": "⁶⁹Ga", "count": 1, "place_Å": "-2.37 -4.19 0.05", "from_the_nearest_atom_with_the_most_spin_Å": 1.92, "neighbours": "4 N at 1.92 to 1.95 Å", "spin_on_each_atom": {"HSE06": -0.005, "DD-PBE0": -0.005, "r²SCAN": -0.007, "PBEsol": -0.003, "PBEsol on the mesh": -0.002}, "spin_in_its_sphere_in_HSE06": {"s": -0.006, "p": -0.011, "d": 0.009}, "isotropic_a_MHz": {"HSE06": -51.6, "DD-PBE0": -49.1, "r²SCAN": -51.9, "PBEsol": -41.8, "PBEsol on the mesh": -41.0}, "axial_b_MHz": {"HSE06": 0.47, "DD-PBE0": 0.42, "r²SCAN": 0.55, "PBEsol": 0.76, "PBEsol on the mesh": 0.74}, "principal_values_in_HSE06_MHz": [-52.3, -51.8, -50.6], "axis_of_b_in_HSE06": "0.89 -0.04 0.46", "quadrupole_coupling_eQVzz/h_MHz": {"HSE06": 11.5, "DD-PBE0": 11.4, "r²SCAN": 11.0, "PBEsol": 10.9, "PBEsol on the mesh": 10.7}, "η_in_HSE06": 0.27}, {"nucleus": "⁶⁹Ga", "count": 2, "place_Å": "0.80 -4.20 0.05", "from_the_nearest_atom_with_the_most_spin_Å": 3.89, "neighbours": "4 N at 1.93 to 1.95 Å", "spin_on_each_atom": {"HSE06": -0.005, "DD-PBE0": -0.004, "r²SCAN": -0.006, "PBEsol": -0.002, "PBEsol on the mesh": -0.002}, "spin_in_its_sphere_in_HSE06": {"s": -0.006, "p": -0.011, "d": 0.009}, "isotropic_a_MHz": {"HSE06": -50.6, "DD-PBE0": -48.2, "r²SCAN": -51.1, "PBEsol": -41.1, "PBEsol on the mesh": -40.3}, "axial_b_MHz": {"HSE06": 0.44, "DD-PBE0": 0.39, "r²SCAN": 0.53, "PBEsol": 0.73, "PBEsol on the mesh": 0.7}, "principal_values_in_HSE06_MHz": [-51.3, -50.7, -49.7], "axis_of_b_in_HSE06": "0.89 -0.01 -0.45", "quadrupole_coupling_eQVzz/h_MHz": {"HSE06": 11.9, "DD-PBE0": 11.7, "r²SCAN": 11.3, "PBEsol": 11.0, "PBEsol on the mesh": 11.0}, "η_in_HSE06": 0.12}, {"nucleus": "⁶⁹Ga", "count": 1, "place_Å": "-2.37 -2.30 -2.63", "from_the_nearest_atom_with_the_most_spin_Å": 1.93, "neighbours": "4 N at 1.93 to 1.95 Å", "spin_on_each_atom": {"HSE06": -0.002, "DD-PBE0": -0.001, "r²SCAN": -0.003, "PBEsol": 0.002, "PBEsol on the mesh": 0.002}, "spin_in_its_sphere_in_HSE06": {"s": -0.005, "p": -0.01, "d": 0.01}, "isotropic_a_MHz": {"HSE06": -48.4, "DD-PBE0": -46.1, "r²SCAN": -49.5, "PBEsol": -39.3, "PBEsol on the mesh": -39.4}, "axial_b_MHz": {"HSE06": 1.79, "DD-PBE0": 1.77, "r²SCAN": 1.68, "PBEsol": 1.73, "PBEsol on the mesh": 1.72}, "principal_values_in_HSE06_MHz": [-50.9, -49.4, -44.8], "axis_of_b_in_HSE06": "0.70 0.40 -0.60", "quadrupole_coupling_eQVzz/h_MHz": {"HSE06": 9.36, "DD-PBE0": 8.96, "r²SCAN": 8.32, "PBEsol": 7.08, "PBEsol on the mesh": 7.15}, "η_in_HSE06": 0.74}, {"nucleus": "⁶⁹Ga", "count": 1, "place_Å": "0.80 -2.30 -2.63", "from_the_nearest_atom_with_the_most_spin_Å": 3.89, "neighbours": "4 N at 1.93 to 1.95 Å", "spin_on_each_atom": {"HSE06": -0.002, "DD-PBE0": -0.001, "r²SCAN": -0.003, "PBEsol": 0.002, "PBEsol on the mesh": 0.001}, "spin_in_its_sphere_in_HSE06": {"s": -0.005, "p": -0.01, "d": 0.01}, "isotropic_a_MHz": {"HSE06": -48.3, "DD-PBE0": -46.0, "r²SCAN": -49.6, "PBEsol": -39.5, "PBEsol on the mesh": -39.2}, "axial_b_MHz": {"HSE06": 1.76, "DD-PBE0": 1.75, "r²SCAN": 1.66, "PBEsol": 1.72, "PBEsol on the mesh": 1.7}, "principal_values_in_HSE06_MHz": [-50.8, -49.3, -44.8], "axis_of_b_in_HSE06": "0.71 -0.38 0.59", "quadrupole_coupling_eQVzz/h_MHz": {"HSE06": 9.97, "DD-PBE0": 9.54, "r²SCAN": 8.89, "PBEsol": 7.59, "PBEsol on the mesh": 7.82}, "η_in_HSE06": 0.79}], "agreement_between_methods": {"about": "Each is against HSE06. The overlap is 1 − Σ|s − s′|/Σ(|s| + |s′|) over all atoms, and is 1 where their spins are the same. The counts and the mean are over the shells above that have a principal value of 5 MHz or more in HSE06, and the mean is of the changes' sizes, in the principal value whose axis lies nearest to that of HSE06's largest.", "DD-PBE0": {"overlap_of_the_atoms'_spins": 0.97, "shells_with_the_same_sign_of_a": "7 of 7", "same_strongest_shell": true, "mean_change_in_the_largest_principal_value_percent": 5}, "r²SCAN": {"overlap_of_the_atoms'_spins": 0.94, "shells_with_the_same_sign_of_a": "7 of 7", "same_strongest_shell": true, "mean_change_in_the_largest_principal_value_percent": 6}, "PBEsol": {"overlap_of_the_atoms'_spins": 0.82, "shells_with_the_same_sign_of_a": "7 of 7", "same_strongest_shell": false, "mean_change_in_the_largest_principal_value_percent": 20}}, "host_crystal": {"space_group": "P6_3mc", "primitive_cell_Å": ["3.1839 0.0000 0.0000", "-1.5920 2.7574 0.0000", "0.0000 0.0000 5.1846"], "supercell_matrix": [[3, -1, 1], [-2, -3, 2], [1, -2, -2]], "nearest_image_Å": 12.6}, "run_times": ["a rough start in PBEsol or PBEsol+U, an HSE06 relaxation, and the couplings in HSE06 and then in the three other methods, and in PBEsol on a mesh, in VASP (155 atoms): 5,352 s on 32 vCPUs (AMD EPYC).", "a rough start in PBEsol or PBEsol+U and an HSE06 relaxation of the other state, in VASP (155 atoms): 1,771 s on 32 vCPUs (AMD EPYC)."]}